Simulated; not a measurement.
{"formula": "BaRu2B2", "space_group": "I4/mmm", "property": "plasma frequency and Fermi velocity", "method": {"name": "r²SCAN", "program": "The DFT code and BoltzTraP2 26.3.1", "known_error": "In our tests on 28 metals, its plasma frequencies missed the measured ones by 13% in the median and were mostly too high, most of all in the magnets Fe and FeSn, at 1.7 and 2.6 times the measured."}, "notes": ["BoltzTraP2 interpolated the bands from 525 irreducible k-points. The sums over the Fermi surface are at 300 K, without spin–orbit coupling. The plasma frequency is Drude's, unscreened. All electrons are taken to have one mean free path λ, which isn't calculated. Correlations that make electrons heavier are left out."], "values": {"plasma_frequency_eV": 2.29, "rms_fermi_velocity_1e5_m_per_s": 2.55, "resistivity_times_mean_free_path_1e-16_ohm_m2": 27.9, "lowest_plasma_frequency_eV": 0.75, "highest_plasma_frequency_eV": 2.75, "resistivity_times_mean_free_path_along_best_axis_1e-16_ohm_m2": 19.5, "resistivity_times_mean_free_path_along_worst_axis_1e-16_ohm_m2": 195}, "structure": {"cell": {"a": 4.039, "c": 11.083}, "sites": [["Ba", "2a", 0, 0, 0], ["Ru", "4d", 0, 0.5, 0.25], ["B", "4e", 0, 0, 0.3001]], "relaxed_in": "r²SCAN", "starting_structure": "a calculated one, made by putting other elements into a structure from the Materials Project or the Crystallography Open Database and relaxing it with the learned potential PET-OMat"}, "ground_state": {"method": "r²SCAN", "program": "dft", "energy_above_hull_meV_per_atom": 0, "magnetic_order": "none"}, "notes_on_the_results": {"notes": ["The plasma frequency is 2.75 eV in the ab plane and 0.75 along c, with a root mean square of 2.29. On their own k-mesh, these sums have 0.56 states per eV and atom at the Fermi level.", "The resistivity times λ is 19.5 × 10⁻¹⁶ Ω m² in the ab plane and 195 along c, with a harmonic mean of 27.9."]}, "run_times": {"this_property": ["r²SCAN single point with band energies, 4 runs (5 atoms, 512 k-points): from 11 s (bands at 89 k-points) to 19 s (bands at 320 k-points) on 4 vCPUs (AMD EPYC), summing to 59 s.", "r²SCAN single point with band energies (5 atoms, 512 k-points, bands at 525 k-points): 10 s on 16 vCPUs (AMD EPYC).", "BoltzTraP2, band interpolation and Boltzmann transport, 3 runs (5 atoms, 3 bands): from 4 s (89 irreducible k-points) to 5 s (525 irreducible k-points) on 4 vCPUs (AMD EPYC), summing to 13 s.", "Together these used 7.5 vCPU-minutes."]}}